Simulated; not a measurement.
{"formula": "PbO", "space_group": "Fmm2", "property": "Bader charges", "method": {"name": "r²SCAN+rVV10, with Bader's analysis of the density", "program": "our DFT code", "known_error": "In our tests on over 100 crystals, our DFT code's and VASP's mean charges of an element differed by 0.01 e in the median, and by about 0.3 e at most, in perchlorates, where our DFT code's match a calculation with all the electrons."}, "notes": ["A Bader charge is not an oxidation state: in a salt it's usually smaller, and in an alloy it also counts how the atoms share the space.", "Our own script averages the atoms' charges, and gives any maximum of the density on a bond between two like atoms of a non-metal or metalloid to those atoms.", "The values leave out spin–orbit coupling.", "The remaining notes are on the crystal's structure and ground state.", "The gap in r²SCAN+rVV10 is typically 20 to 30% too narrow, by our tests.", "With spin–orbit coupling a gap in r²SCAN+rVV10 is usually too narrow, so it needn't be nearer the real one than the gap without."], "caution": "The crystal's structure or ground state is in some doubt; see the notes after the results.", "structure": {"cell": {"a": 4.869, "b": 13.786, "c": 5.052}, "sites": [["Pb", "8c", 0, 0.1493, 0], ["O", "8c", 0, 0.1909, 0.447]], "relaxed_in": "r²SCAN+rVV10", "starting_structure": "a calculated one from the Open Quantum Materials Database"}, "values": {"mean_charges_e": {"Pb": 1.24, "O": -1.24}, "mean_basin_volumes_Å3": {"Pb": 27.7, "O": 14.0}}, "ground_state": {"method": "r²SCAN+rVV10", "program": "our DFT code", "energy_above_hull_meV_per_atom": 69, "magnetic_order": "none"}, "notes_on_the_results": {"notes": ["The remaining notes are on the crystal's structure and ground state.", "The crystal lies 69 meV per atom above another structure of this formula, a measured one (COD 9012701) in space group P4/nmm."]}, "run_times": {"this_property": ["Our DFT code, r²SCAN+rVV10 single point with Bader charges (4 atoms, 432 k-points): 13 s on 4 vCPUs (AMD EPYC)."]}}